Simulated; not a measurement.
{"formula": "Na14Cd2O9", "space_group": "P-3", "property": "point defect", "of": {"defect": "F on O's site", "site": ["O", "1a", 0, 0, 0]}, "method": {"name": "r²SCAN supercell at one k-point, searched from several starting structures in PBEsol, relaxed in VASP, given its energies by single points in our DFT code, corrected for its size, and set against HSE06's band edges", "program": "VASP 6.6.1 for the supercells' structures, with our DFT code for their energies, our DFT code for the band edges and the permittivity, and pydefect 0.10.1 for the correction", "known_error": "Twenty donors' levels were 0.15 eV from measured ones on average, but the seven deeper than 0.1 eV were 0.4 off and the worst 1.4; formation energies were 0.5 eV off for Schottky and Frenkel pairs, nearly all in halides, and a like calculation of neutral oxygen vacancies was 0.8 eV off. All those tests but the oxygen vacancies' had VASP's energies for the supercells, and not our DFT code's. The cells weren't relaxed again in our DFT code, which would usually change the energies only slightly."}, "notes": ["Charges from +1 to −1 were calculated, in a supercell of 75 atoms whose images lie 11.5 Å apart. There, at one mean-value k-point, away from Γ, VASP relaxed twelve defect structures with PBEsol, and then, with r²SCAN, the best at each charge that the defect held. A relaxation stops, often at its first step in the second functional, once it is predicted to gain under 4 meV more in the first or 8 meV in the second, and that gain is counted. One that runs out of steps may have up to 50 meV left. The size correction (after Kumagai and Oba) uses a static permittivity of 6.6 to 7.7 by axis. Of three sites it is on the one that is lowest at a charge of +1, by 0.29 and 0.34 eV in PBEsol. Its other charges were started only there, and on another site its levels may differ.", "The remaining notes are on the crystal's structure and ground state.", "The gap of an oxide of Zn, Cd, In or tetravalent Sn in r²SCAN is often half the real one."], "caution": "Some of these results are doubtful; see the notes after them.", "structure": {"cell": {"a": 6.728, "c": 9.374}, "sites": [["Na", "2c", 0, 0, 0.2539], ["Na", "6g", 0.0411, 0.3583, 0.0922], ["Na", "6g", 0.0609, 0.6867, 0.4094], ["Cd", "2d", "1/3", "2/3", 0.7403], ["O", "1a", 0, 0, 0], ["O", "2d", "1/3", "2/3", 0.9753], ["O", "6g", 0.0388, 0.6947, 0.6598]], "relaxed_in": "r²SCAN", "starting_structure": "a calculated one from the Materials Project"}, "values": {"host_band_gap_eV": 2.89, "stable_charges": [1, 0], "further_charges_may_be_stable": true, "transition_levels": [{"charges": "+1/0", "above_valence_band_eV": 2.79, "below_conduction_band_eV": 0.09, "kind": "shallow donor"}], "formation_energy_with_fermi_level_at_valence_band_top_eV": {"+1": -1.54, "0": 1.25}, "formation_energy_with_fermi_level_in_mid_gap_eV": -0.1, "growth_for_these_energies": {"favours_the_defect": "most", "chemical_potentials_from_elements_at_0_K_eV": {"F": -5.29, "O": -2.85}, "in_equilibrium_with": ["solid Na₂O from the Materials Project", "solid Na₆CdO₄ from Alexandria", "solid Na₂Cd₁₁ from the Materials Project", "solid NaF from the Materials Project"]}}, "ground_state": {"method": "r²SCAN", "program": "our DFT code", "energy_above_hull_meV_per_atom": 2, "magnetic_order": "none"}, "notes_on_the_results": {"notes": ["Aligned by the mean electrostatic potential, HSE06's valence-band top lies 0.69 eV below r²SCAN's, and its conduction-band bottom 0.19 eV above r²SCAN's, whose gap is 2.00 eV with the supercell's settings. Unless it is said below, a deep level stays put while those edges move, so its depth changes by that edge's shift.", "The formation energies and levels are from single points in our DFT code with r²SCAN, at the same k-point, on the structures that VASP relaxed: the perfect cell's and the defect's at a charge of +1. The elements' energies are our DFT code's too, as the chemical potentials are. The structures, the spins, the orbitals that decide which states count and the band masses are VASP's. So are r²SCAN's own gap and band edges above.", "The level (+1/0) is shallow: no deeper state of its electron was found by a search that began in PBEsol, and a hydrogen-like model with a calculated band mass of 0.36 free-electron masses binds it by roughly 0.091 eV.", "At a charge of +1, it has 8 Na at 2.49 to 2.64 Å, where O had 8 Na at 2.38 to 2.44 Å.", "These energies put the crystal 2 meV per atom above its competing phases of other formulas, which is within the functional's error, so it is taken as level with them, which narrows the chemical potentials' range or fixes them.", "At a charge of −1 the extra electrons spread widely from each of the search's usual starting structures that settled in PBEsol, whose conduction band lies too low. So four distorted starting structures were relaxed again at a k-point where that band lies 0.67 eV higher. None gave a settled structure with those electrons localised in the gap. A DX centre isn't ruled out.", "F₂ and O₂ are taken as no richer than at 1000 K and 1 bar, and all else is at 0 K. With the Fermi level less than 1.54 eV above the valence-band top its energy is below zero, so it would form until it had pushed the Fermi level back.", "Only the nearest neighbours are listed, so longer bonds may be left out. HSE06 often makes so wide a gap too narrow, by a few tenths of an eV or, in the widest, by over 2 eV, so levels may lie further from one edge or both than is given, and one just inside the true gap may be missed. The edges' error also passes into the formation energies of charged states, and of those with a shallow or localised carrier."]}, "run_times": {"this_property": ["Our DFT code, r²SCAN single point (25 atoms, 24 k-points): 13 s on 4 vCPUs (AMD EPYC).", "Our DFT code, HSE06 single point (25 atoms, 24 k-points): 55 s on 16 vCPUs (AMD EPYC).", "Our DFT code, r²SCAN single point with band energies (25 atoms, 48 k-points, bands at 4 k-points): 16 s on 4 vCPUs (AMD EPYC).", "Our DFT code, r²SCAN DFPT Γ-point phonons, permittivity and Born charges with their ground state (25 atoms, 48 k-points, further k-points of its own for the field's response): 73 s on 16 vCPUs (AMD EPYC).", "pydefect, finite-size charge corrections, 11 runs: 2 to 3 s each on 4 vCPUs (AMD EPYC), summing to 32 s.", "Our DFT code, r²SCAN single point, 2 runs (75 atoms, 1 k-point): 25 s and 30 s (charged cell) on 4 vCPUs (Intel Xeon).", "Its runs, timed or not, include those on the perfect crystal, and any on an element, but not those behind its hull of competing phases."]}}